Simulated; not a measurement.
{"material": "amorphous B₇₃Si₂₇ at 2.419 g/cm³", "family": "covalent amorphous films", "design": {"base": "B", "second": "Si", "second_percent": 27, "third": null, "third_percent": 0, "fourth": null, "fourth_percent": 0, "packing": 101}, "nominal_atomic_percent": {"B": 73.0, "Si": 27.0}, "method": "One cell of this glass, which learned potentials quenched from the melt and DFT then relaxed. One cell's values scatter about the glass's. Springs hindered gas molecules from forming while it was hot, and where there is Si they also hinder any O from bonding to C or H. The density is an input. So fast a quench leaves far more dangling bonds than a real film has, and the composition may really crystallise or unmix. VASP then calculated the cells in r²SCAN+rVV10 at one k-point, without spin. A cell counts as relaxed if no force is over 0.15 eV/Å. A learned potential proposes how the ions follow a strain or a field, and directions in which it slides are pinned. That can leave one cell's modulus a fifth too high. The moduli are Voigt's averages, an upper bound. Neighbours are counted within 0.4 Å of the sum of their covalent radii but not across four-membered rings, and their means are over the atoms other than hydrogen. The mean bond length averages each kind of bond's median, and leaves out bonds to hydrogen. The formation energy is from the elements' crystals and molecules, whose runs had their own cutoff and k-meshes, with no correction. The electrons' responses are plain r²SCAN's. The spectrum is of independent electrons on a finer mesh, with the empty bands raised by HSE06's shift. The index is at 633 nm, from ε∞ in a finite field, with that spectrum's dispersion. A defect's absorption can pull a cell's index below √ε∞.", "check_against_measurements": {"summary": "Against measurements on deposited films, at their measured densities, this method's mean error, and its root-mean-square error in a change, were: Young's modulus 15% high and 31% (9 cases, and 4 with no value); index 31% high and 76% (10 cases, and 7 with no value); dielectric constant κ 4% low and 23% (13 cases, and 1 with no value). Over amorphous materials of all sorts, they were 1% high and 2% for 50 bond lengths, and 1% high and 13% for 53 coordination numbers. The index did no better than predicting no change. No formation energy or thermal conductivity was compared.", "properties": {"Young's modulus": {"bar": "missed, with an error in a change of 31%, against a bar of 22% and 143% for predicting no change", "least_change_taken_as_resolved": "37%"}, "dielectric constant κ": {"bar": "missed, with an error in a change of 23%, against a bar of 15% and 40% for predicting no change", "least_change_taken_as_resolved": "27%"}, "mean bond length": {"bar": "missed, with an error in a change of 2.7% among films, against a bar of 2% and 22% for predicting no change", "least_change_taken_as_resolved": "4%"}, "mean coordination number": {"bar": "missed, with an error in a change of 13% (15% among films), against a bar of 10% and 69% for predicting no change", "least_change_taken_as_resolved": "17%"}}, "failed": {"refractive index": "an error in a change of 76%, against a bar of 3.5% and 18% for predicting no change"}}, "atoms_in_the_cell": {"B": 72, "Si": 27}, "density_g_per_cm3": 2.419, "youngs_modulus_gpa": 235.118, "mean_coordination": 5.455, "mean_bond_length_angstrom": 1.928, "formation_energy_ev_per_atom": 0.239, "pressure_gpa": -5.392, "bulk_modulus_gpa": 131.139, "shear_modulus_gpa": 97.869, "hse06_gap_between_levels_at_gamma_ev": 0.522, "failures": ["It gave no response to a field. The electrons didn't reach self-consistency."], "structure_from_the_learned_potential": {"cubic_cell_side_angstrom": 10.179, "positions_angstrom": {"B": [[1.17, 6.925, 3.4], [2.486, 1.656, 7.585], [6.596, 3.665, 0.797], [9.671, 9.297, 4.002], [6.528, 3.343, 4.477], [2.977, 8.118, 0.999], [9.598, 3.245, 6.385], [6.622, 2.063, 1.805], [4.896, 4.248, 4.625], [0.076, 7.682, 8.674], [7.193, 7.365, 9.041], [7.186, 6.234, 5.353], [3.515, 3.416, 5.513], [0.58, 2.045, 7.442], [1.057, 8.546, 4.264], [6.73, 2.84, 8.195], [3.673, 2.923, 7.406], [0.305, 9.319, 9.352], [4.71, 3.832, 0.181], [8.922, 6.63, 9.201], [0.463, 3.458, 4.953], [6.297, 7.579, 6.139], [7.766, 2.147, 0.554], [2.589, 6.506, 0.14], [2.842, 4.768, 2.495], [0.331, 3.932, 7.714], [6.196, 1.191, 8.425], [1.653, 1.105, 6.169], [4.464, 7.702, 6.0], [3.32, 1.749, 5.978], [0.175, 1.863, 5.68], [6.568, 0.631, 10.15], [1.913, 2.321, 4.841], [6.919, 1.604, 5.08], [4.205, 5.576, 3.406], [4.31, 6.717, 0.25], [7.266, 8.152, 7.489], [4.895, 7.907, 1.377], [4.994, 7.248, 3.038], [7.139, 2.108, 3.46], [0.256, 4.795, 6.113], [5.533, 8.99, 5.519], [7.935, 7.096, 0.454], [8.497, 8.311, 3.257], [4.922, 0.989, 9.55], [8.99, 7.646, 7.461], [1.97, 5.189, 1.063], [2.327, 5.601, 3.974], [2.03, 3.431, 8.084], [1.6, 5.06, 7.216], [10.12, 9.029, 7.594], [9.318, 9.789, 2.355], [3.759, 8.514, 2.582], [1.983, 4.572, 5.381], [5.126, 2.822, 1.544], [9.819, 7.525, 4.214], [4.102, 2.201, 0.27], [3.153, 4.502, 6.805], [5.079, 6.146, 1.733], [6.4, 4.714, 5.437], [1.155, 5.338, 2.606], [5.194, 1.119, 1.172], [7.754, 1.613, 9.136], [1.309, 6.916, 1.513], [1.981, 8.33, 2.654], [7.706, 3.408, 9.543], [4.914, 2.696, 8.674], [0.886, 9.749, 2.953], [6.053, 4.056, 9.267], [8.513, 9.374, 7.049], [3.748, 5.178, 0.84], [8.329, 8.49, 1.594]], "Si": [[4.836, 5.805, 6.669], [3.201, 8.316, 7.401], [9.537, 0.734, 8.542], [2.039, 1.272, 3.064], [6.973, 5.512, 1.569], [7.507, 3.197, 6.407], [1.465, 9.257, 6.187], [4.216, 0.283, 2.764], [8.826, 0.477, 5.289], [1.842, 6.724, 8.425], [9.843, 3.969, 3.215], [8.809, 1.728, 2.185], [5.637, 6.052, 8.897], [7.733, 5.005, 3.725], [4.957, 0.681, 4.995], [1.255, 3.731, 9.984], [6.655, 10.178, 6.822], [6.656, 7.878, 4.061], [4.012, 3.333, 3.088], [6.622, 8.806, 0.503], [9.289, 4.601, 9.234], [2.165, 1.788, 0.785], [1.994, 9.706, 0.114], [3.38, 0.129, 8.596], [9.211, 6.431, 5.799], [3.345, 7.387, 4.308], [9.937, 7.837, 0.551]]}}, "structure_relaxed_by_dft": {"cubic_cell_side_angstrom": 10.179, "positions_angstrom": {"B": [[1.178, 6.933, 3.388], [2.457, 1.67, 7.6], [6.618, 3.67, 0.755], [9.635, 9.305, 3.994], [6.531, 3.378, 4.494], [3.02, 8.087, 1.007], [9.599, 3.276, 6.384], [6.692, 2.087, 1.773], [4.914, 4.317, 4.659], [0.078, 7.68, 8.697], [7.227, 7.351, 8.997], [7.217, 6.246, 5.337], [3.457, 3.429, 5.524], [0.588, 2.062, 7.434], [1.03, 8.565, 4.286], [6.73, 2.82, 8.162], [3.632, 2.929, 7.443], [0.35, 9.303, 9.362], [4.731, 3.799, 0.174], [8.966, 6.587, 9.239], [0.482, 3.456, 4.944], [6.286, 7.647, 6.11], [7.79, 2.111, 0.518], [2.593, 6.492, 0.164], [2.859, 4.746, 2.534], [0.308, 3.957, 7.688], [6.128, 1.186, 8.413], [1.642, 1.095, 6.197], [4.428, 7.724, 5.986], [3.291, 1.771, 5.981], [0.178, 1.877, 5.675], [6.571, 0.628, 10.164], [1.909, 2.31, 4.867], [6.896, 1.625, 5.056], [4.206, 5.59, 3.42], [4.326, 6.685, 0.22], [7.298, 8.197, 7.453], [4.891, 7.905, 1.353], [5.009, 7.227, 3.021], [7.142, 2.139, 3.447], [0.263, 4.795, 6.084], [5.485, 9.002, 5.468], [7.922, 7.056, 0.457], [8.467, 8.333, 3.234], [4.9, 0.966, 9.557], [8.982, 7.63, 7.498], [1.999, 5.146, 1.076], [2.332, 5.598, 3.986], [1.982, 3.425, 8.11], [1.566, 5.054, 7.26], [10.103, 9.051, 7.632], [9.299, 9.753, 2.366], [3.764, 8.518, 2.577], [1.972, 4.608, 5.398], [5.155, 2.788, 1.561], [9.838, 7.522, 4.199], [4.104, 2.194, 0.326], [3.143, 4.55, 6.801], [5.066, 6.123, 1.728], [6.406, 4.783, 5.466], [1.168, 5.326, 2.614], [5.201, 1.106, 1.178], [7.734, 1.602, 9.083], [1.343, 6.877, 1.515], [2.001, 8.328, 2.653], [7.7, 3.388, 9.478], [4.909, 2.703, 8.668], [0.906, 9.75, 2.979], [6.048, 4.065, 9.258], [8.516, 9.44, 7.061], [3.759, 5.151, 0.826], [8.367, 8.467, 1.552]], "Si": [[4.747, 5.811, 6.686], [3.168, 8.328, 7.405], [9.542, 0.756, 8.491], [2.007, 1.274, 3.11], [6.97, 5.497, 1.553], [7.521, 3.182, 6.375], [1.434, 9.266, 6.201], [4.223, 0.275, 2.752], [8.823, 0.521, 5.279], [1.845, 6.708, 8.457], [9.84, 3.98, 3.211], [8.88, 1.708, 2.128], [5.687, 6.031, 8.85], [7.726, 4.94, 3.686], [4.923, 0.72, 5.023], [1.244, 3.724, 10.02], [6.624, 10.175, 6.79], [6.646, 7.885, 4.052], [4.09, 3.371, 3.133], [6.632, 8.77, 0.441], [9.309, 4.561, 9.251], [2.176, 1.81, 0.847], [1.967, 9.697, 0.248], [3.324, 0.123, 8.614], [9.23, 6.437, 5.794], [3.378, 7.377, 4.3], [9.961, 7.768, 0.554]]}}, "run_times": ["melt and quenches on learned NEPs in LAMMPS, and an anneal on PET-MAD-S 1.6, 6 runs (99 to 101 atoms): 4,695 to 5,380 s each on 4 vCPUs (AMD EPYC).", "r²SCAN+rVV10 relaxation in VASP, 6 runs (99 to 101 atoms): 274 to 701 s each on 16 vCPUs (AMD EPYC, Intel Xeon).", "r²SCAN response to a field in VASP, with no result, 3 runs: 3,795 to 5,031 s each on 16 vCPUs (AMD EPYC, Intel Xeon).", "r²SCAN+rVV10 elastic constants in VASP, 6 runs (99 to 101 atoms): 575 to 863 s each on 16 vCPUs (AMD EPYC, Intel Xeon).", "HSE06 levels in VASP, 4 runs (99 to 101 atoms): 40 to 62 s each on 16 vCPUs (AMD EPYC, Intel Xeon).", "r²SCAN optical spectrum in VASP, 4 runs (99 to 101 atoms): 208 to 268 s each on 16 vCPUs (AMD EPYC, Intel Xeon).", "r²SCAN response to a field in VASP (101 atoms): 1,155 s on 16 vCPUs (AMD EPYC).", "r²SCAN+rVV10 force constants in VASP (101 atoms): 373 s on 16 vCPUs (Intel Xeon)."]}